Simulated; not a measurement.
{"formula": "DyFeB4", "space_group": "Pbam", "property": "magnetic ground state among collinear orders", "method": {"name": "r²SCAN", "program": "our DFT code", "known_error": "On metals of V to Ni other than oxides and halides in our tests, it told rightly whether a magnet has a net moment or is an antiferromagnet in 82 of 96, made strong magnets' net moments 14% too large on average, and gave moments to 13 of 22 that have no magnetic order. Its competing phases and elements may have used one too. Put on one zero, their energies agreed within 0.13 meV per atom in nine of ten, but about one magnetic run in fifty ended in another state."}, "notes": ["The moments are spins alone, and a site's is that within a sphere whose radius is about 0.4 of its atom's shortest bond.", "A label such as B2 counts that element's sites, in the structure's order.", "Dy is calculated as trivalent, with its 4f electrons held in the core, so their moment and levels are left out. Its PAW file is pslibrary's, regenerated with an added f projector that was set by agreement with VASP.", "r²SCAN can give a metal moments that are too large, or that the real one lacks, and can choose the wrong order."], "caution": "Some of these results are doubtful; see the notes after them.", "values": {"magnetic_order_without_4f_moments": "antiferromagnetic", "kind_of_order_is_decided_in_this_method": false, "net_moment_without_4f_moments_μB_per_formula_unit": 0.0, "site_moments_without_4f_moments_μB": {"Fe": [1.59, -1.59], "B2": [0.03, -0.03]}, "list_of_orders": [{"order": "parallel spins", "energy_meV_per_magnetic_atom": 0}, {"order": "the ground state's order (spins opposed in none of the Fe–Fe pairs at 3.41 Å, none at 4.77 Å and all at 4.80 Å)", "energy_meV_per_magnetic_atom": 0.1}, {"order": "spins opposed in none of the Fe–Fe pairs at 3.41 Å, all at 4.77 Å and half at 4.80 Å", "energy_meV_per_magnetic_atom": 6.6}, {"order": "spins opposed in all of the Fe–Fe pairs at 3.41 Å, none at 4.77 Å and all at 4.80 Å", "energy_meV_per_magnetic_atom": 32}]}, "structure": {"cell": {"a": 5.886, "b": 11.391, "c": 3.413}, "sites": [["Dy", "4g", 0.1267, 0.1499, 0], ["Fe", "4g", 0.1277, 0.4153, 0], ["B", "4h", 0.0229, 0.6908, 0.5], ["B", "4h", 0.1125, 0.5466, 0.5], ["B", "4h", 0.1393, 0.9675, 0.5], ["B", "4h", 0.2189, 0.8164, 0.5]], "relaxed_in": "r²SCAN", "starting_structure": "a calculated one from the Materials Project"}, "ground_state": {"method": "r²SCAN", "program": "our DFT code", "energy_above_hull_meV_per_atom": 0}, "notes_on_the_results": {"notes": ["By their coarse meshes of k-points, the list's energies can be several meV off.", "The magnetic order is undecided, since the lowest states are too close to rank with confidence. One of them has a net moment of 1.5 μB per formula unit, and the values are for another. Spins are parallel out to 4.20 Å, and opposed in 2/3 of the Fe–Fe pairs at 4.78 Å and in 3/5 at 5.88 Å. The spins form (010) layers 1.9 to 3.8 Å apart, two up and two down.", "This is the lowest state found from 21 collinear starts. The list's distances and energies, per Fe, are from rougher runs with fewer k-points, on the structure relaxed from parallel spins. With the two compared states relaxed and with the full k-points, this state lies 0.2 meV per Fe below parallel spins. The list leaves out further states, from +33 up."]}}